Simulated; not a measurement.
{"formula": "SrCuF4", "space_group": "I4/mcm", "property": "orbital make-up of the electronic states", "method": {"name": "r²SCAN, with Löwdin's projections of the states", "program": "our DFT code", "known_error": "In our tests on 61 crystals, our DFT code and VASP agreed within 0.05 eV on a centre and 1 point on a share nine times in ten, but another choice of orbitals often changes a share by 10 to 60% of itself, and typically moves a centre by 0.1 eV, or by 0.3 for an early metal's d and 0.7 for a metal's p."}, "notes": ["Our DFT code projects the states on free atoms' orbitals, made orthogonal by Löwdin's method, and our own script averages over energy, so counts and shares are approximate.", "A shell's centre is the mean energy of the middle 80% of its filled states, over all its element's atoms, and its marks are the means around their 10% and 90% points. Its count includes its share of the bonds, so a formally empty shell has one too.", "What a shell has below the lowest energy that is counted, as in the 2s bands of N, O and F, is left out, so its count can be short.", "Energies are from the valence-band top, and states are counted down to −12 eV. A shell may have gaps between its marks, so its centre is a mean and needn't be a level. Weight in a distant band can pull a mark far out, and the centre too.", "The shares of the highest filled and the lowest empty state are means over any states that are degenerate with them. Those within 0.3 eV can differ, since a flatter band nearby can outweigh that state.", "The rest of the states lies in shells that aren't named, such as most elements' outer s, or in no orbital, as between the atoms. Most metals' empty p shells aren't projected on, so their neighbours' counts and shares take in part of that weight.", "The empty d shell of Sr is projected on for the shares, and not for the counts.", "The d shell of Sr is wide enough to take in part of the neighbours' states, so its weight in the filled states can be too high.", "The remaining notes are on the crystal's structure and ground state.", "r²SCAN can choose the wrong magnetic order, or give one to a crystal that really has none."], "caution": "The crystal's structure or ground state is in some doubt; see the notes after the results.", "structure": {"cell": {"a": 5.66, "c": 10.592}, "sites": [["Sr", "4a", 0, 0, 0.25], ["Cu", "4d", 0, 0.5, 0], ["F", "16l", 0.1697, 0.6697, 0.124]], "relaxed_in": "r²SCAN", "starting_structure": "a measured one from the Crystallography Open Database"}, "values": {"filled_shells": {"Cu 3d": {"electrons_per_atom": 9.1, "centre_eV": -1.3, "lower_mark_eV": -4.2, "upper_mark_eV": -0.2}, "F 2p": {"electrons_per_atom": 5.7, "centre_eV": -3.04, "lower_mark_eV": -4.5, "upper_mark_eV": -1.4}}, "shares_within_0.3_eV_of_the_valence_band_top_percent": {"Cu 3d": 65, "F 2p": 30, "Sr 4d": 1, "the rest": 4}, "shares_within_0.3_eV_of_the_conduction_band_bottom_percent": {"Cu 3d": 72, "F 2p": 24, "Sr 4d": 1, "the rest": 3}, "shares_of_the_highest_filled_state_percent": {"Cu 3d": 79, "F 2p": 15, "the rest": 6}, "shares_of_the_lowest_empty_state_percent": {"Cu 3d": 72, "F 2p": 23, "Sr 4d": 2, "the rest": 3}}, "ground_state": {"method": "r²SCAN", "program": "our DFT code", "energy_above_hull_meV_per_atom": 0, "magnetic_order": "antiferromagnetic"}, "notes_on_the_results": {"notes": ["The remaining notes are on the crystal's structure and ground state.", "Learned potentials relaxed some other structures of this formula and put them higher, and DFT didn't calculate them, so one may still be lower.", "Without a U, the gap in r²SCAN of a compound with moments on an open d shell can be several times too narrow."]}, "run_times": {"this_property": ["Our DFT code, r²SCAN single point with density of states, 2 runs (24 atoms, 75 k-points, 600-point k-mesh for the density of states, spin-polarised): 35 to 47 s each on 16 vCPUs (AMD EPYC).", "Of these, the runs added for the analysis of the shells used 13 vCPU-minutes.", "Of these, the runs added for the analysis of the band edges used 9.3 vCPU-minutes."]}}